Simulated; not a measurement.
{"formula": "GdAgSn", "space_group": "P6_3mc", "property": "magnetic ground state among collinear orders", "method": {"name": "r²SCAN", "program": "dft", "known_error": "On compounds whose moments are Gd's in our tests, it told rightly whether a magnet has a net moment or is an antiferromagnet in 74 of 88, and gave a net moment to 14 of the 68 antiferromagnets. Its competing phases and elements may have used any of our builds. Put on one zero, their energies agreed within 0.13 meV per atom in nine of ten, but about one magnetic run in fifty ended in another state."}, "notes": ["The moments are spins alone, and a site's is that within a sphere whose radius is about 0.4 of its atom's shortest bond.", "The values with spin–orbit coupling rest on a further run, with no atom moved and the spins started along c. All the others leave it out.", "r²SCAN can choose the wrong magnetic order in a metal."], "caution": "Some of these results are doubtful; see the notes after them.", "values": {"magnetic_order": "antiferromagnetic", "kind_of_order_is_decided_in_this_method": true, "net_moment_μB_per_formula_unit": 0.0, "site_moments_μB": {"Gd": [7.15, -7.15]}, "with_spin_orbit": {"sizes_of_spin_moments_μB": {"Gd": 7.12}}, "without_it_on_the_same_k_points": {"sizes_of_spin_moments_μB": {"Gd": 7.15}}, "list_of_orders": [{"order": "the ground state's order (spins opposed in none of the Gd–Gd pairs at 3.74 Å and 2/3 at 4.74 Å)", "energy_meV_per_magnetic_atom": -13.4}, {"order": "parallel spins", "energy_meV_per_magnetic_atom": 0}, {"order": "spins opposed in half of the Gd–Gd pairs at 3.74 Å and 2/3 at 4.74 Å", "energy_meV_per_magnetic_atom": 0.8}, {"order": "spins opposed in half of the Gd–Gd pairs at 3.74 Å and none at 4.74 Å", "energy_meV_per_magnetic_atom": 1.2}, {"order": "spins opposed in all of the Gd–Gd pairs at 3.74 Å and 2/3 at 4.74 Å", "energy_meV_per_magnetic_atom": 6.1}]}, "structure": {"cell": {"a": 4.737, "c": 7.474}, "sites": [["Gd", "2a", 0, 0, 0], ["Ag", "2b", "1/3", "2/3", 0.1904], ["Sn", "2b", "1/3", "2/3", 0.7793]], "relaxed_in": "r²SCAN", "starting_structure": "a calculated one, made by putting other elements into a structure from the Materials Project or the Crystallography Open Database and relaxing it with the learned potential PET-OMat"}, "ground_state": {"method": "r²SCAN", "program": "dft", "energy_above_hull_meV_per_atom": 0}, "notes_on_the_results": {"notes": ["By their coarse meshes of k-points, the list's energies can be several meV off.", "Learned potentials relaxed some other structures of this formula and put them higher, and DFT didn't calculate them, so one may still be lower.", "Spins are parallel out to 3.74 Å, and opposed in 2/3 of the Gd–Gd pairs at 4.74 Å and in 2/3 at 6.03 Å. The spins form alternating (100) layers, 4.1 Å apart.", "This is the lowest state found from six collinear starts. The list's distances and energies, per Gd, are from rougher runs with fewer k-points, on the structure relaxed from parallel spins. With the full k-points, and relaxed only where that promised a gain, this state lies 14.6 meV per Gd below parallel spins. Relaxing this order promised next to no gain, so its structure is the one to which the parallel start relaxed. The list leaves out further states, from +7.8 up.", "By our own fit to the orders' energies, the couplings compete. So a non-collinear order, which this search leaves out, may be lower."]}}